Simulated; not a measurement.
{"formula": "Na3Cd2IrO6", "space_group": "C2/m", "property": "relaxed structure and formation energy", "method": {"name": "r²SCAN", "program": "dft", "known_error": "On oxides and halides in our tests, it missed measured formation enthalpies by 0.07 eV per atom and volumes by 1% on average. Its competing phases and elements may have used one too. Put on one zero, their energies agreed within 0.13 meV per atom in nine of ten, but about one magnetic run in fifty ended in another state."}, "notes": ["A learned potential took the relaxation's first steps, and DFT finished it. No distortion of lower symmetry was looked for, except any that an order of spins or orbitals brings, so the crystal may be unstable against one.", "The values with spin–orbit coupling rest on a further run, with no atom moved and the spins started along c. All the others leave it out.", "The hull is built from a list of measured and predicted phases of these elements, in the same method. Most of those were relaxed by a learned potential and then loosely by DFT, which in a few left the potential's cell as it was.", "In our tests the cohesive energies of 22 transition metals missed by 0.4 eV per atom on average, and a compound carries its elements' errors in proportion.", "A label such as Na1 counts that element's sites, in the structure's order.", "The formation energy is relative to bcc Na, hcp Cd, fcc Ir and O₂ molecules.", "Our list of phases has no other structure of this formula, so none was compared.", "Without a U, r²SCAN can turn an insulating oxide or halide with moments into a metal.", "The magnetic orders were compared without spin–orbit coupling, which is strong on Ir, and can change which is lowest.", "r²SCAN can give a metal moments that are too large, or that the real one lacks, and can choose the wrong order."], "caution": "Some of these results are doubtful; see the notes after them.", "structure": {"cell": {"a": 5.685, "b": 9.835, "c": 5.648, "beta": 110.46}, "sites": [["Na", "2a", 0, 0, 0], ["Na", "4g", 0, 0.3322, 0], ["Cd", "4h", 0, 0.1685, 0.5], ["Ir", "2d", 0, 0.5, 0.5], ["O", "4i", 0.2833, 0, 0.7046], ["O", "8j", 0.2168, 0.3535, 0.7172]], "relaxed_in": "r²SCAN", "before_relaxation": {"source": "a measured one from the Crystallography Open Database", "space_group": "C2/m", "cell": {"a": 5.663, "b": 9.783, "c": 5.689, "beta": 109.95}, "sites": [["Na", "2a", 0, 0, 0], ["Na", "4g", 0, 0.3322, 0], ["Cd", "4h", 0, 0.1674, 0.5], ["Ir", "2d", 0, 0.5, 0.5], ["O", "4i", 0.2788, 0, 0.7054], ["O", "8j", 0.2173, 0.3535, 0.7153]]}}, "values": {"formation_energy_eV_per_atom": -1.378, "energy_above_hull_meV_per_atom": 17, "cohesive_energy_eV_per_atom": 3.84, "band_gap_eV": 0.0, "states_at_fermi_level_per_eV_per_atom": 0.08, "unenhanced_sommerfeld_coefficient_mJ_per_K2_per_mol_of_atoms": 0.18, "density_g_per_cm3": 6.53, "volume_Å3_per_atom": 12.33, "magnetic_order": "antiferromagnetic", "kind_of_order_is_decided_in_this_method": true, "net_moment_μB_per_formula_unit": 0.0, "formation_energy_with_spin_orbit_eV_per_atom": -1.388, "band_gap_with_spin_orbit_eV": 0.0, "states_at_fermi_level_with_spin_orbit_per_eV_per_atom": 0.14, "dimensions_of_bonding": 3, "is_polar": false, "nearest_neighbours_Å": {"Ir–O": 1.96, "Cd–O": 2.3, "Na–O": 2.33}, "neighbours": {"Na1": "6 O (4 at 2.33 and 2 at 2.69 Å) [NaO₆ octahedron, uneven bonds, angles 76 to 104°]", "Na2": "6 O (2 at 2.34, 2 at 2.36 and 2 at 2.59 Å) [NaO₆ octahedron, uneven bonds, angles 74 to 99°]", "Cd": "6 O (2 at 2.30, 2 at 2.32 and 2 at 2.35 Å) [CdO₆ octahedron, angles 73 to 99°]", "Ir": "6 O (2 at 1.96 and 4 at 2.01 Å) [IrO₆ octahedron]", "O1": "1 Ir at 1.96 Å, 2 Cd at 2.32 Å and 3 Na (2 at 2.36 and 1 at 2.69 Å)", "O2": "1 Ir at 2.01 Å, 2 Cd at 2.30 and 2.35 Å and 3 Na (1 at 2.33, 1 at 2.34 and 1 at 2.59 Å)"}, "shortest_distances_of_other_pairs_Å": {"Na–Cd": 3.23, "Na–Ir": 3.23, "Cd–Ir": 3.26, "Cd–Cd": 3.26, "Na–Na": 3.27}, "lowest_mixture_of_other_formulas": [{"formula": "Na3IrO4", "space_group": "C2/m", "share_of_atoms": 0.667, "formation_energy_eV_per_atom": -1.464, "structure_is_from": "our own calculations"}, {"formula": "CdO", "space_group": "Fm-3m", "share_of_atoms": 0.333, "formation_energy_eV_per_atom": -1.257, "structure_is_from": "the Materials Project"}], "energy_above_that_mixture_meV_per_atom": 17}, "measured": ["Measured at an unlisted temperature: a = 5.663 Å, b = 9.783 Å, c = 5.689 Å and β = 109.95° (Zeitschrift für Naturforschung B 51, 822, 1996; COD 2002775). The relaxed volume is 0.1% smaller. In the measured cell, the relaxed fractional coordinates put every atom within 0.03 Å of its measured place.", "Measured: volume 12.34 Å³/atom (diffraction)."], "notes_on_the_results": {"notes": ["The states at the Fermi level are averaged over about 0.1 eV. Its bands overlap so little that this average may be what gives it most of them, so they and the Sommerfeld coefficient are only rough.", "The relaxed crystal is itself among the listed phases, one from the Materials Project, and the Materials Project or the COD lists a sample in its space group.", "Any gap is under 0.05 eV, as the valence and conduction bands touch or nearly do.", "With spin–orbit coupling any gap is at most 0.05 eV.", "By the formula's charges, its Ir has four 5d electrons, and in an octahedron spin–orbit coupling usually leaves such an ion with no moment (J = 0). So the real crystal may well have no moments on Ir, and no order of them. In our tests K₂OsBr₆ and Ba₂YIrO₆ kept their moments even with the coupling, though both are really non-magnetic (Warzanowski et al., doi:10.1103/PhysRevB.108.125120, 2023; and Hammerath et al., arXiv:1707.06027, 2017)."]}, "run_times": {"relaxation_and_ground_state": ["r²SCAN single point, 2 runs (12 atoms): 10 s (192 k-points, light settings) and 15 s (4×4×4 k-mesh, spin-polarised) on 4 vCPUs (AMD EPYC).", "r²SCAN single point, 13 runs (spin-polarised): from 7 s (12 atoms, 192 k-points, light settings) to 67 s (24 atoms, 400 k-points) on 16 vCPUs (AMD EPYC), summing to 4.8 min.", "r²SCAN relaxation, 2 runs (spin-polarised): 21 s (24 atoms, 60 k-points, 6 steps) and 22 s (12 atoms, 294 k-points, 5 steps) on 16 vCPUs (AMD EPYC).", "r²SCAN single point with band energies, 4 runs (24 atoms, 400 k-points, spin-polarised): from 48 s (bands at 7 k-points) to 93 s (bands at 248 k-points) on 16 vCPUs (AMD EPYC), summing to 4.2 min.", "r²SCAN single point with density of states (24 atoms, 75 k-points, 600-point k-mesh for the density of states, spin-polarised): 34 s on 16 vCPUs (AMD EPYC).", "r²SCAN+SOC single point with density of states (24 atoms, 75 k-points, 600-point k-mesh for the density of states): 8.3 min on 16 vCPUs (AMD EPYC).", "r²SCAN+SOC single point with band energies, 2 runs (24 atoms, 75 k-points): 2.7 min (bands at 13 k-points) and 17 min (with a search for the band edges over many further k-points) on 16 vCPUs (AMD EPYC).", "Together these used 10 vCPU-hours."]}}